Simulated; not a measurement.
{"formula": "Ti2ZnIn2", "space_group": "Cmmm", "property": "altermagnetism and spin splitting", "method": {"name": "r²SCAN", "program": "dft", "known_error": "Its classing of a given order agreed with a second analysis for all 137 antiferromagnets in our tests, so it is as sure as the calculated order and structure."}, "notes": ["The remaining notes are on the crystal's structure and ground state.", "r²SCAN can give a metal moments that are too large, or that the real one lacks, and can choose the wrong order."], "structure": {"cell": {"a": 2.963, "b": 20.965, "c": 3.037}, "sites": [["Ti", "4i", 0, 0.0838, 0], ["Zn", "2c", 0.5, 0, 0.5], ["In", "4j", 0, 0.3148, 0.5]], "relaxed_in": "r²SCAN", "starting_structure": "a calculated one from the Alexandria database"}, "values": {"is_altermagnet": false, "largest_spin_moment_within_a_sphere_μB": 0.77}, "ground_state": {"method": "r²SCAN", "program": "dft", "energy_above_hull_meV_per_atom": 90, "magnetic_order": "antiferromagnetic"}, "notes_on_the_results": {"notes": ["In the calculated order, spins are parallel out to 2.96 Å, and opposed in all of the Ti–Ti pairs at 3.04 Å and in none at 3.52 Å. The real crystal's pattern can be another.", "It isn't an altermagnet, since a translation takes one spin's atoms to the other's, which makes the two spins' bands the same at every k-point. None of the orders that were searched is one."]}}